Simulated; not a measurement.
{"formula": "Sc2Pd2Au", "space_group": "P4/mbm", "property": "relaxed structure and formation energy", "method": {"name": "r²SCAN", "program": "dft", "known_error": "On alloys and other crystals with few anions or none in our tests, it missed measured formation enthalpies by 0.05 eV per atom and volumes by 1.5% on average. Its competing phases and elements may have used any of our builds. Put on one zero, their energies agreed within 0.13 meV per atom in nine of ten, but about one magnetic run in fifty ended in another state."}, "notes": ["A learned potential took the relaxation's first steps, and DFT finished it. No distortion of lower symmetry was looked for, except any that an order of spins or orbitals brings, so the crystal may be unstable against one.", "The values with spin–orbit coupling rest on a further run, with no atom moved. All the others leave it out.", "The hull is built from a list of measured and predicted phases of these elements, in the same method. Most of those were relaxed by a learned potential and then loosely by DFT, which in a few left the potential's cell as it was.", "In our tests the cohesive energies of 22 transition metals missed by 0.4 eV per atom on average, and a compound carries its elements' errors in proportion.", "The states at the Fermi level are averaged over about 0.1 eV.", "The formation energy is relative to hcp Sc (ferromagnetic in r²SCAN, unlike the real metal; the moments lower that metal by about 40 meV per Sc atom), fcc Pd (ferromagnetic in r²SCAN, unlike the real metal; the moments lower that metal by about 10 meV per Pd atom) and fcc Au.", "Our list of phases has no other structure of this formula, so none was compared."], "caution": "Some of these results are doubtful; see the notes after them.", "structure": {"cell": {"a": 7.357, "c": 3.351}, "sites": [["Sc", "4g", 0.1718, 0.6718, 0], ["Pd", "4h", 0.369, 0.869, 0.5], ["Au", "2b", 0, 0, 0.5]], "relaxed_in": "r²SCAN", "before_relaxation": {"source": "a calculated one from the Alexandria database", "space_group": "P4/mbm", "cell": {"a": 7.46, "c": 3.324}, "sites": [["Sc", "4g", 0.1709, 0.6709, 0], ["Pd", "4h", 0.3691, 0.8691, 0.5], ["Au", "2b", 0, 0, 0.5]]}}, "values": {"formation_energy_eV_per_atom": -0.849, "energy_above_hull_meV_per_atom": 55, "cohesive_energy_eV_per_atom": 4.78, "band_gap_eV": 0.0, "states_at_fermi_level_per_eV_per_atom": 0.72, "unenhanced_sommerfeld_coefficient_mJ_per_K2_per_mol_of_atoms": 1.69, "density_g_per_cm3": 9.15, "volume_Å3_per_atom": 18.13, "magnetic_order": "none", "formation_energy_with_spin_orbit_eV_per_atom": -0.853, "band_gap_with_spin_orbit_eV": 0.0, "states_at_fermi_level_with_spin_orbit_per_eV_per_atom": 0.65, "dimensions_of_bonding": 3, "is_polar": false, "nearest_neighbours_Å": {"Sc–Pd": 2.65, "Pd–Au": 2.88}, "neighbours": {"Sc": "6 Pd (2 at 2.65 and 4 at 2.80 Å), 4 Au at 3.20 Å and 2 Sc at 3.35 Å", "Pd": "6 Sc (2 at 2.65 and 4 at 2.80 Å), 1 Pd at 2.73 Å and 2 Au at 2.88 Å", "Au": "4 Pd at 2.88 Å, 8 Sc at 3.20 Å and 2 Au at 3.35 Å"}, "lowest_mixture_of_other_formulas": [{"formula": "Sc3Pd4", "space_group": "R-3", "share_of_atoms": 0.7, "formation_energy_eV_per_atom": -0.918, "structure_is_by_analogy": true}, {"formula": "ScAu2", "space_group": "I4/mmm", "share_of_atoms": 0.3, "formation_energy_eV_per_atom": -0.874, "structure_is_from": "the Materials Project"}], "energy_above_that_mixture_meV_per_atom": 55}, "notes_on_the_results": {"notes": ["In a separate calculation of its elastic constants at 0 K, a strain lowered the structure's energy, so it came out mechanically unstable. These values are for it undistorted.", "No lower state came from starting with parallel or opposed spins."]}, "run_times": {"relaxation_and_ground_state": ["The learned potential PET-MAD, first guess at the structure, which DFT may not use (10 atoms): 14 s on 4 vCPUs (AMD EPYC).", "r²SCAN single point, 8 runs (10 atoms): from 10 s (192 k-points, light settings) to 36 s (192 k-points, spin-polarised, light settings) on 4 vCPUs, summing to 2.8 min.", "r²SCAN single point, 3 runs (20 atoms, 96 k-points, spin-polarised, light settings): 11 to 20 s each on 16 vCPUs, summing to 43 s.", "r²SCAN relaxation, 2 runs (10 atoms): 11 s (275 k-points, 7 steps) and 14 s (500 k-points, 5 steps) on 16 vCPUs.", "r²SCAN single point with band energies (10 atoms, 252 k-points, bands at 148 k-points): 16 s on 16 vCPUs (AMD EPYC).", "r²SCAN single point with density of states (10 atoms, 108 k-points, 864-point k-mesh for the density of states): 18 s on 4 vCPUs (Intel Xeon).", "r²SCAN+SOC single point with density of states (10 atoms, 108 k-points, 864-point k-mesh for the density of states): 19 s on 16 vCPUs (Intel Xeon).", "Together these used 41 vCPU-minutes."]}}